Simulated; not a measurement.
{"formula": "PtAs2", "space_group": "Pa-3", "property": "point defect", "of": {"defect": "Ge on As's site"}, "method": {"name": "r²SCAN supercell at one k-point, searched from several starting structures in PBEsol, corrected for its size, and set against HSE06's band edges", "program": "VASP 6.6.1, with our DFT code for the band edges and the permittivity, and pydefect 0.10.1 for the correction", "known_error": "Twenty-four acceptors' levels were 0.26 eV from measured ones on average, and mostly too deep; formation energies were 0.5 eV off for Schottky and Frenkel pairs, nearly all in halides, and a like calculation of neutral oxygen vacancies was 0.8 eV off."}, "notes": ["Charges from +1 to −1 were calculated, in a supercell of 48 atoms whose images lie 10.4 Å apart. There, at one mean-value k-point, away from Γ, VASP relaxed eight defect structures with PBEsol, and then, with r²SCAN, the best at each charge that the defect held. A relaxation stops, often at its first step in the second functional, once it is predicted to gain under 4 meV more in the first or 8 meV in the second, and that gain is counted. One that runs out of steps may have up to 50 meV left. The size correction (after Kumagai and Oba) uses a static permittivity of 27.", "This method can miss carriers that trap themselves on low-spin Co in its oxides, so it may miss one on Pt here, and a shallow level may in truth be deep.", "Only the nearest neighbours are listed, so longer bonds may be left out."], "caution": "The crystal's structure or ground state is in some doubt; see the notes after the results.", "values": {"host_band_gap_eV": 0.61, "stable_charges": [0, -1], "transition_levels": [{"charges": "0/-1", "above_valence_band_eV": 0.0, "below_conduction_band_eV": 0.6, "kind": "shallow acceptor"}], "formation_energy_with_fermi_level_at_valence_band_top_eV": {"0": 0.44, "-1": 0.44}, "formation_energy_with_fermi_level_in_mid_gap_eV": 0.14, "growth_for_these_energies": {"favours_the_defect": "most", "chemical_potentials_from_elements_at_0_K_eV": {"Ge": 0.0, "As": -0.36}, "in_equilibrium_with": ["solid PtGeAs (structure by analogy)"]}}, "structure": {"cell": {"a": 6.009}, "sites": [["Pt", "4a", 0, 0, 0], ["As", "8c", 0.384, 0.384, 0.384]], "relaxed_in": "r²SCAN", "starting_structure": "a measured one from the Crystallography Open Database"}, "ground_state": {"method": "r²SCAN", "program": "our DFT code", "energy_above_hull_meV_per_atom": 0, "magnetic_order": "none"}, "notes_on_the_results": {"notes": ["Aligned by the mean electrostatic potential, HSE06's valence-band top lies 0.13 eV below r²SCAN's, and its conduction-band bottom 0.13 eV above r²SCAN's, whose gap is 0.35 eV with the supercell's settings. These values leave out spin–orbit coupling, which widens the ground state's gap by 0.02 eV. Unless it is said below, a deep level stays put while those edges move, so its depth changes by that edge's shift.", "The level (0/−1) is shallow: no deeper state of its hole was found by a search that began in PBEsol, and a hydrogen-like model with a calculated band mass of 0.22 free-electron masses binds it by under 0.01 eV.", "At a charge of −1, it has 1 As at 2.43 Å and 3 Pt at 2.51 Å, where As had 1 As at 2.42 Å and 3 Pt at 2.51 Å.", "With the Fermi level less than 0.17 eV below the conduction-band bottom its energy is below zero, so it would form until it had pushed the Fermi level back.", "The remaining notes are on the crystal's structure and ground state.", "In r²SCAN, a gap as narrow as this crystal's is often half the real one, or less."]}, "run_times": {"this_property": ["Our DFT code, r²SCAN single point (12 atoms, 54 k-points): 7 s on 4 vCPUs (AMD EPYC).", "Our DFT code, HSE06 single point with band energies (12 atoms, 5×5×5 k-mesh, bands at 3 k-points): 2.0 min on 16 vCPUs (AMD EPYC).", "Our DFT code, r²SCAN single point with band energies (12 atoms, 5×5×5 k-mesh, bands at 4 k-points): 7 s on 4 vCPUs (AMD EPYC).", "Our DFT code, r²SCAN DFPT Γ-point phonons, permittivity and Born charges with their ground state (12 atoms, 5×5×5 k-mesh, further k-points of its own for the field's response): 61 s on 16 vCPUs (Intel Xeon).", "pydefect, finite-size charge corrections, 7 runs: 2 s each on 4 vCPUs (AMD EPYC), summing to 14 s.", "Its runs, timed or not, include those on the perfect crystal, and any on an element, but not those behind its hull of competing phases."]}}